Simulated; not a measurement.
{"formula": "AgGeS2", "space_group": "Pmn2_1", "property": "orbital make-up of the electronic states", "method": {"name": "r²SCAN, with Löwdin's projections of the states", "program": "our DFT code", "known_error": "In our tests on 61 crystals, our DFT code and VASP agreed within 0.05 eV on a centre and 1 point on a share nine times in ten, but another choice of orbitals often changes a share by 10 to 60% of itself, and typically moves a centre by 0.1 eV, or by 0.3 for an early metal's d and 0.7 for a metal's p."}, "notes": ["Our DFT code projects the states on free atoms' orbitals, made orthogonal by Löwdin's method, and our own script averages over energy, so counts and shares are approximate.", "A shell's centre is the mean energy of the middle 80% of its filled states, over all its element's atoms, and its marks are the means around their 10% and 90% points. Its count includes its share of the bonds, so a formally empty shell has one too.", "Energies are from the Fermi level, and states are counted down to −12 eV, or −17 for Ge 4s, Ge 4p and S 3p. A shell may have gaps between its marks, so its centre is a mean and needn't be a level. Weight in a distant band can pull a mark far out, and the centre too.", "Densities of states are of both spins, and are converged to about 5%, except beside narrow peaks and in dips. Those at the Fermi level are averaged over about 0.1 eV, so beside a steep edge they take in its tail.", "The rest of the states lies in shells that aren't named, such as most elements' outer s, or in no orbital, as between the atoms. Most metals' empty p shells aren't projected on, so their neighbours' counts and shares take in part of that weight."], "structure": {"cell": {"a": 4.599, "b": 7.827, "c": 4.834}, "sites": [["Ag", "2a", 0, 0.1326, 0], ["Ge", "2a", 0, 0.6204, 0.0307], ["S", "2a", 0, 0.392, 0.3576], ["S", "2a", 0, 0.8546, 0.2871]], "relaxed_in": "r²SCAN", "starting_structure": "a calculated one from the Alexandria database"}, "values": {"filled_shells": {"Ag 4d": {"electrons_per_atom": 9.8, "centre_eV": -3.32, "lower_mark_eV": -4.6, "upper_mark_eV": -1.5}, "Ge 4s": {"electrons_per_atom": 1.5, "centre_eV": -8.56, "lower_mark_eV": -14.6, "upper_mark_eV": -1.4}, "Ge 4p": {"electrons_per_atom": 2.1, "centre_eV": null, "lower_mark_eV": null, "upper_mark_eV": -1.3}, "S 3p": {"electrons_per_atom": 4.6, "centre_eV": -3.59, "lower_mark_eV": -6.8, "upper_mark_eV": -0.9}}, "states_at_the_fermi_level_per_eV_per_atom": 0.21, "mean_states_per_eV_per_atom_in_ranges_from_the_fermi_level": {"−1.5 to 0 eV": 0.53, "−0.3 to 0 eV": 0.37, "0 to 0.3 eV": 0.14, "0 to 1.5 eV": 0.12}, "shares_at_the_fermi_level_percent": {"S 3p": 48, "Ge 4p": 18, "Ge 4s": 17, "Ag 4d": 9, "the rest": 7}, "states_at_the_fermi_level_per_eV_per_atom_of_its_element": {"Ag 4d": 0.079, "Ge 4s": 0.15, "Ge 4p": 0.15, "S 3p": 0.2}}, "ground_state": {"method": "r²SCAN", "program": "our DFT code", "energy_above_hull_meV_per_atom": 104, "magnetic_order": "none"}, "notes_on_the_results": {"notes": ["Part of Ge 4p lies far down, among the s bands, which pull its lower mark down to −13.9 eV, and can pull its centre too, which comes out at −5.81 eV, so neither is given as a value.", "Within 1.5 eV of the Fermi level the density of states, per eV and atom and averaged over about 0.1 eV, is highest (1.03) at −0.90 eV. It stays above half of that from −1.28 to −0.68 eV. Within 1.5 eV of the Fermi level it is lowest (0.11) at +0.60 eV."]}, "run_times": {"this_property": ["Our DFT code, r²SCAN single point with density of states (8 atoms, 320 k-points, 1,764-point k-mesh for the density of states): 26 s on 16 vCPUs (AMD EPYC)."]}}